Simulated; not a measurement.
{"material": "amorphous Si₅₃Al₂₄B₁₈Zr₅ oxynitride with 22% N", "family": "silicate glasses and oxynitrides", "design": {"base": "Si", "second": "Al", "second_percent": 24, "third": "B", "third_percent": 18, "fourth": "Zr", "fourth_percent": 5, "nitrogen": 22}, "nominal_atomic_percent": {"Al": 9.19, "B": 6.89, "N": 13.58, "O": 48.14, "Si": 20.29, "Zr": 1.91}, "method": "One cell of this glass, which learned potentials quenched from the melt and DFT then relaxed. One cell's values scatter about the glass's. Springs kept the hot anions from pairing. So fast a quench leaves more disorder than a real glass has, and the composition may really crystallise or unmix. VASP then calculated the cells in r²SCAN+rVV10 at one k-point, without spin. A cell counts as relaxed if no force is over 0.15 eV/Å. A learned potential proposes how the ions follow a strain or a field, and directions in which it slides are pinned. That can leave one cell's modulus a fifth too high. The moduli are Voigt's averages, an upper bound. Neighbours are counted within 1.32 times the cation's usual distance to its three nearest anions, and their means are over the cations. The mean bond length averages each kind of bond's median. The formation energy is from the elements' crystals and molecules, whose runs had their own cutoff and k-meshes, with no correction. The electrons' responses are plain r²SCAN's. The spectrum is of independent electrons on a finer mesh, with the empty bands raised by HSE06's shift. Tauc's line is fitted where α is 30,000 to 200,000 per cm, and no gap is given where it ends well below the cells' lowest transitions. The index is at 633 nm, from ε∞ in a finite field, with that spectrum's dispersion.", "check_against_measurements": {"summary": "Against measurements on dense films and bulk glasses of oxides and oxynitrides, this method's mean error, and its root-mean-square error in a change, were: density 1% low and 5% (45 cases); Young's modulus 18% low and 21% (29 cases); index 1% high and 3% (34 cases); dielectric constant κ 3% low and 37% (76 cases); Tauc gap 13% low and 23% (31 cases, and 1 with no value). Over amorphous materials of all sorts, they were 1% high and 2% for 50 bond lengths, and 1% high and 13% for 53 coordination numbers. No formation energy or thermal conductivity was compared.", "properties": {"density": {"bar": "met", "least_change_taken_as_resolved": "12%"}, "Young's modulus": {"bar": "missed, with an error in a change of 21% (23% among films), against a bar of 11% and 64% for predicting no change", "least_change_taken_as_resolved": "26%"}, "refractive index": {"bar": "missed, with an error in a change of 4.1% among films, against a bar of 3.5% and 19% for predicting no change", "least_change_taken_as_resolved": "7%"}, "dielectric constant κ": {"bar": "missed, with an error in a change of 37% (45% among films), against a bar of 15% and 90% for predicting no change", "least_change_taken_as_resolved": "57%"}, "Tauc gap": {"bar": "missed, with an error in a change of 23%, against a bar of 9% and 39% for predicting no change", "least_change_taken_as_resolved": "26%"}, "mean bond length": {"bar": "missed, with an error in a change of 2.7% among films, against a bar of 2% and 22% for predicting no change", "least_change_taken_as_resolved": "4%"}, "mean coordination number": {"bar": "missed, with an error in a change of 13% (15% among films), against a bar of 10% and 69% for predicting no change", "least_change_taken_as_resolved": "17%"}}}, "caution": "Some of these results are doubtful; see the notes after them.", "atoms_in_the_cell": {"Al": 10, "B": 7, "N": 13, "O": 48, "Si": 19, "Zr": 2}, "density_g_per_cm3": 2.795, "youngs_modulus_gpa": 95.409, "mean_coordination": 4.132, "mean_bond_length_angstrom": 1.719, "formation_energy_ev_per_atom": -2.505, "static_dielectric_constant": 7.596, "refractive_index": 1.689, "tauc_gap_ev": 5.432, "bulk_modulus_gpa": 52.966, "shear_modulus_gpa": 39.761, "electronic_dielectric_constant": 2.801, "hse06_gap_between_levels_at_gamma_ev": 5.065, "failures": [], "structure_from_the_learned_potential": {"cubic_cell_side_angstrom": 10.658, "positions_angstrom": {"Al": [[4.366, 9.744, 5.832], [8.911, 8.806, 0.438], [3.48, 8.117, 2.228], [3.575, 10.649, 3.068], [6.244, 1.53, 7.537], [7.635, 4.512, 6.073], [6.501, 9.145, 2.08], [8.006, 7.284, 8.081], [10.59, 5.155, 7.443], [9.681, 8.726, 5.653]], "B": [[1.041, 5.389, 10.493], [4.251, 9.94, 8.046], [10.366, 2.251, 8.445], [6.341, 4.005, 3.415], [5.513, 6.177, 2.95], [7.83, 7.366, 5.713], [1.299, 9.383, 3.491]], "N": [[1.096, 8.682, 8.94], [8.062, 8.523, 6.618], [5.444, 10.399, 7.25], [6.973, 6.295, 6.254], [9.014, 2.066, 4.796], [8.387, 8.909, 2.269], [7.821, 0.573, 7.293], [10.442, 4.481, 3.541], [10.476, 1.967, 9.86], [3.102, 9.873, 7.194], [0.031, 4.595, 0.589], [2.585, 9.082, 3.544], [8.766, 7.4, 4.625]], "O": [[6.619, 8.479, 8.514], [4.325, 6.548, 2.103], [0.57, 9.056, 6.303], [1.599, 4.874, 7.097], [5.906, 4.819, 2.399], [9.118, 10.458, 0.02], [4.383, 1.0, 1.89], [3.552, 2.751, 5.054], [1.046, 6.204, 2.415], [2.657, 8.393, 0.723], [0.481, 6.002, 9.383], [5.909, 2.34, 6.039], [4.812, 9.239, 2.517], [0.939, 2.841, 5.105], [4.21, 5.719, 6.576], [9.511, 4.431, 6.066], [9.262, 10.387, 5.221], [7.75, 5.877, 9.016], [8.947, 6.247, 2.021], [4.626, 0.398, 4.585], [10.056, 1.35, 1.848], [4.39, 9.473, 9.336], [6.556, 8.925, 0.331], [4.995, 6.953, 10.03], [1.108, 10.511, 0.409], [9.893, 6.821, 7.609], [0.074, 9.633, 3.368], [10.252, 1.576, 7.294], [5.757, 2.601, 3.431], [5.871, 4.302, 9.845], [2.123, 5.915, 4.814], [5.096, 5.983, 4.258], [5.058, 8.173, 5.63], [8.291, 3.632, 10.213], [8.945, 8.046, 9.448], [6.357, 2.268, 0.795], [3.96, 3.356, 0.282], [10.224, 3.719, 8.509], [5.406, 1.883, 9.011], [0.006, 8.057, 0.365], [2.34, 5.509, 0.06], [2.232, 1.132, 3.45], [6.946, 0.371, 2.578], [7.192, 4.271, 4.378], [2.353, 3.87, 3.125], [6.6, 7.203, 2.78], [2.343, 7.355, 7.001], [7.324, 3.656, 7.651]], "Si": [[5.565, 8.434, 9.803], [2.215, 2.564, 4.124], [1.369, 8.959, 10.634], [1.447, 5.132, 3.598], [9.064, 1.054, 6.213], [5.316, 6.585, 5.728], [5.856, 1.488, 2.087], [10.495, 7.522, 9.153], [7.027, 9.707, 7.345], [10.289, 5.36, 2.091], [8.265, 7.372, 3.009], [7.333, 4.383, 9.114], [4.939, 2.006, 4.869], [10.073, 3.401, 4.807], [10.376, 0.712, 0.356], [5.305, 2.787, 10.302], [2.59, 5.91, 6.393], [9.89, 3.544, 10.196], [1.768, 8.82, 7.358]], "Zr": [[4.259, 5.379, 0.384], [9.064, 0.314, 3.194]]}}, "structure_relaxed_by_dft": {"cubic_cell_side_angstrom": 10.612, "positions_angstrom": {"Al": [[4.345, 9.701, 5.813], [8.718, 8.789, 0.376], [3.424, 8.076, 2.221], [3.555, 10.6, 3.038], [6.282, 1.587, 7.512], [7.602, 4.44, 6.039], [6.468, 9.108, 2.074], [7.934, 7.223, 7.988], [10.544, 5.153, 7.449], [9.66, 8.66, 5.621]], "B": [[1.022, 5.385, 10.415], [4.247, 9.943, 8.02], [10.343, 2.224, 8.421], [6.328, 3.993, 3.373], [5.475, 6.155, 2.944], [7.794, 7.324, 5.662], [1.305, 9.315, 3.532]], "N": [[1.056, 8.673, 8.886], [8.008, 8.504, 6.543], [5.433, 10.39, 7.21], [6.963, 6.251, 6.258], [8.969, 2.077, 4.802], [8.347, 8.874, 2.261], [7.824, 0.572, 7.275], [10.405, 4.494, 3.544], [10.447, 1.95, 9.833], [3.092, 9.854, 7.178], [0.04, 4.587, 0.584], [2.6, 9.037, 3.583], [8.741, 7.337, 4.59]], "O": [[6.546, 8.417, 8.428], [4.264, 6.509, 2.136], [0.628, 8.958, 6.21], [1.594, 4.841, 7.083], [5.882, 4.804, 2.356], [9.033, 10.441, 0.021], [4.342, 1.01, 1.857], [3.551, 2.733, 5.053], [1.055, 6.209, 2.411], [2.585, 8.325, 0.73], [0.423, 5.981, 9.301], [5.943, 2.351, 5.983], [4.767, 9.205, 2.415], [0.946, 2.848, 5.097], [4.216, 5.646, 6.574], [9.465, 4.417, 6.067], [9.28, 10.342, 5.208], [7.758, 5.829, 8.973], [8.887, 6.204, 1.982], [4.63, 0.384, 4.551], [10.007, 1.361, 1.864], [4.4, 9.484, 9.326], [6.624, 8.88, 0.301], [4.996, 6.94, 10.034], [1.075, 10.448, 0.449], [9.828, 6.824, 7.525], [0.077, 9.529, 3.347], [10.26, 1.55, 7.268], [5.729, 2.592, 3.402], [5.831, 4.289, 9.81], [2.124, 5.931, 4.822], [5.1, 5.928, 4.262], [5.041, 8.127, 5.618], [8.25, 3.592, 10.199], [8.842, 8.057, 9.336], [6.331, 2.267, 0.79], [3.914, 3.338, 0.29], [10.181, 3.703, 8.482], [5.381, 1.865, 8.969], [10.538, 8.009, 0.313], [2.323, 5.522, 0.004], [2.221, 1.128, 3.439], [6.9, 0.352, 2.572], [7.19, 4.261, 4.326], [2.368, 3.879, 3.127], [6.554, 7.19, 2.767], [2.411, 7.316, 7.051], [7.28, 3.588, 7.643]], "Si": [[5.554, 8.413, 9.756], [2.214, 2.562, 4.115], [1.311, 8.907, 10.587], [1.453, 5.139, 3.603], [9.06, 1.054, 6.195], [5.306, 6.539, 5.733], [5.821, 1.476, 2.071], [10.397, 7.521, 9.098], [7.003, 9.678, 7.301], [10.254, 5.351, 2.081], [8.233, 7.334, 2.983], [7.304, 4.347, 9.099], [4.938, 1.991, 4.847], [10.032, 3.402, 4.802], [10.313, 0.709, 0.373], [5.259, 2.766, 10.258], [2.597, 5.876, 6.403], [9.853, 3.522, 10.163], [1.781, 8.78, 7.331]], "Zr": [[4.229, 5.352, 0.406], [9.04, 0.266, 3.187]]}}, "notes_on_the_results": {"known_limit": "Over the 6 cells of amorphous Si₅₃Al₂₄B₁₈Zr₅ oxynitride with 22% N, 4 of the 42 B atoms have only two neighbours. The learned potential's fast quench often leaves such atoms, so boron's coordination here, and the properties that depend on it, needn't be a real glass's."}, "run_times": ["melt and quench on the learned potential PET-MAD-S 1.6 (with VASP's single points, to correct its pressure), 6 runs (99 to 102 atoms): 3,590 to 8,650 s each on 4 vCPUs (AMD EPYC, Intel Xeon).", "r²SCAN+rVV10 relaxation in VASP, 6 runs (99 to 102 atoms): 230 to 433 s each on 16 vCPUs (AMD EPYC, Intel Xeon).", "r²SCAN response to a field in VASP, 4 runs (99 to 102 atoms): 629 to 1,293 s each on 16 vCPUs (AMD EPYC, Intel Xeon).", "r²SCAN+rVV10 force constants in VASP, 4 runs (99 to 102 atoms): 480 to 623 s each on 16 vCPUs (AMD EPYC, Intel Xeon).", "r²SCAN+rVV10 elastic constants in VASP, 6 runs (99 to 102 atoms): 605 to 1,988 s each on 16 vCPUs (AMD EPYC, Intel Xeon).", "HSE06 levels in VASP, 4 runs (99 to 102 atoms): 138 to 335 s each on 16 vCPUs (AMD EPYC).", "r²SCAN optical spectrum in VASP, 4 runs (99 to 102 atoms): 377 to 1,126 s each on 16 vCPUs (AMD EPYC)."]}